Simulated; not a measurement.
{"formula": "C27H33N3O5", "space_group": "P1", "property": "band gap", "method": {"name": "HSE06, without phonons or spin–orbit coupling, but for the values that name the coupling", "program": "dft", "known_error": ""}, "notes": ["Coordinates of k are in the reciprocal axes of the conventional cell."], "structure": {"cell": {"a": 6.879, "b": 8.108, "c": 10.691, "alpha": 93.68, "beta": 106.44, "gamma": 96.58}, "sites": [["C", "1a", 0, 0, 0], ["C", "1a", -0.0171, 0.5777, 0.4741], ["C", "1a", 0.0123, 0.5588, 0.0054], ["C", "1a", 0.0304, 0.4709, 0.5914], ["C", "1a", 0.0722, 0.3362, 0.3997], ["C", "1a", 0.096, 0.6285, 0.8101], ["C", "1a", 0.096, 0.3207, 0.5325], ["C", "1a", 0.1477, 0.8125, 0.8662], ["C", "1a", 0.1352, 0.2257, 0.3199], ["C", "1a", 0.2, 0.567, 0.7116], ["C", "1a", 0.1938, 0.1919, 0.5884], ["C", "1a", 0.2316, 0.0963, 0.3783], ["C", "1a", 0.2648, 0.0794, 0.5124], ["C", "1a", 0.381, 0.95, 0.5669], ["C", "1a", 0.4259, 0.7363, 0.2675], ["C", "1a", 0.4638, 0.8967, 0.3577], ["C", "1a", 0.4735, 0.8636, 0.4956], ["C", "1a", 0.4908, 0.2936, 0.0743], ["C", "1a", 0.6313, 0.4319, 0.5308], ["C", "1a", 0.6585, 0.0032, 0.3532], ["C", "1a", 0.7365, 0.6245, 0.8261], ["C", "1a", 0.7904, 0.7763, 0.0582], ["C", "1a", 0.7962, 0.9596, 0.0295], ["C", "1a", 0.8293, 0.2823, 0.7083], ["C", "1a", 0.8323, 0.4424, 0.6399], ["C", "1a", 0.8652, 0.6044, 0.7319], ["C", "1a", 0.8863, 0.6987, 0.9609], ["H", "1a", 0.1259, 0.0364, 0.0895], ["H", "1a", 0.1198, 0.2455, 0.2186], ["H", "1a", 0.204, 0.431, 0.9294], ["H", "1a", 0.2235, 0.1778, 0.692], ["H", "1a", 0.2823, 0.6725, 0.6811], ["H", "1a", 0.3097, 0.4844, 0.7546], ["H", "1a", 0.296, 0.652, 0.2758], ["H", "1a", 0.3426, 0.1449, 0.913], ["H", "1a", 0.3932, 0.9287, 0.6678], ["H", "1a", 0.3956, 0.766, 0.166], ["H", "1a", 0.4425, 0.199, 0.1319], ["H", "1a", 0.4664, 0.4149, 0.1134], ["H", "1a", 0.568, 0.7709, 0.5363], ["H", "1a", 0.5024, 0.4139, 0.5714], ["H", "1a", 0.5624, 0.674, 0.2924], ["H", "1a", 0.654, 0.2967, 0.0847], ["H", "1a", 0.6247, 0.7098, 0.7934], ["H", "1a", 0.6213, 0.5443, 0.4803], ["H", "1a", 0.6117, 0.3263, 0.458], ["H", "1a", 0.646, 0.028, 0.2524], ["H", "1a", 0.6362, 0.7139, 0.0461], ["H", "1a", 0.6538, 0.5063, 0.8388], ["H", "1a", 0.6839, 0.1216, 0.4132], ["H", "1a", 0.6688, 0.9735, 0.9442], ["H", "1a", 0.7126, 0.2752, 0.7599], ["H", "1a", 0.7903, 0.9382, 0.39], ["H", "1a", 0.788, 0.0417, 0.1118], ["H", "1a", 0.7906, 0.1736, 0.6359], ["H", "1a", 0.849, 0.7052, 0.6679], ["H", "1a", 0.8838, 0.7672, 0.1584], ["H", "1a", 0.9759, 0.2715, 0.7783], ["H", "1a", 0.9739, 0.5229, 0.2755], ["H", "1a", 0.9998, 0.0958, 0.933], ["O", "1a", 0.0024, 0.4777, 0.0976], ["O", "1a", 0.2752, 0.9194, 0.8454], ["O", "1a", 0.2895, -0.0152, 0.3003], ["O", "1a", 0.3718, 0.2651, 0.9396], ["O", "1a", 0.9379, 0.7188, 0.4751], ["N", "1a", -0.0061, 0.4835, 0.3662], ["N", "1a", 0.0242, 0.8404, 0.9393], ["N", "1a", 0.1258, 0.5318, 0.9244]], "relaxed_in": "r²SCAN+rVV10", "starting_structure": "a measured one from the Crystallography Open Database"}, "values": {"band_gap_eV": 3.83, "gap_type": "direct", "valence_top_at": "zone-boundary point k = (−0.5, 0.5, 0.5)", "conduction_bottom_at": "zone-boundary point k = (−0.5, 0.5, 0.5)", "least_direct_gap_eV": 3.83, "band_gap_with_spin_orbit_eV": 3.83}, "ground_state": {"method": "r²SCAN+rVV10", "program": "dft", "energy_above_hull_meV_per_atom": 150, "band_gap_eV": 3.06, "magnetic_order": "none"}, "notes_on_the_results": {"notes": ["The valence bands are as high at the zone-boundary point k = (0.5, −0.5, 0), to within 0.01 eV.", "Spin–orbit coupling doesn't change the gap in r²SCAN on this structure, and so is taken not to change HSE06's."]}, "run_times": {"this_property": ["HSE06 single point with band energies (68 atoms, 12 k-points, bands at 6 k-points): 64 s on 16 vCPUs (Intel Xeon).", "r²SCAN single point, 2 runs (68 atoms): 16 s (18 k-points) and 55 s (72 k-points) on 16 vCPUs (Intel Xeon).", "r²SCAN single point with band energies, 2 runs (68 atoms, 18 k-points): 36 s (bands at 33 k-points) and 50 s (bands at 77 k-points) on 16 vCPUs (Intel Xeon).", "r²SCAN+SOC single point with band energies (68 atoms, 18 k-points, with a search for the band edges over many further k-points): 4.9 min on 16 vCPUs (Intel Xeon).", "Together these used 2.3 vCPU-hours.", "Of these, the runs added for a study of the band edges with spin–orbit coupling (methods run: r²SCAN, r²SCAN+SOC) used 2.0 vCPU-hours.", "A calculation may also rest on runs that weren't added for it."]}}